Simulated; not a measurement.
{"material": "amorphous MgAl₂O₄", "defect": "interstitial Li", "method": "These results are calculated by density functional theory, in the hybrid HSE06 unless a key names another functional. The film is modelled by 6 periodic cells, with no surface, which were chosen from 8 for a low energy and a wide gap. First the learned potential PET-MAD-S 1.6 quenched them from the melt at about 60 K/ps, with springs to keep hot anions from pairing. r²SCAN then aged each by keeping whichever of over 100 local disturbances lowered it, and r²SCAN+rVV10 relaxed it to zero stress. Plain r²SCAN then relaxed its atoms once more. Each site is a random hollow of a cell. The film only relaxes about the defect, and isn't melted or annealed with it, so an impurity that was there during growth may be bonded otherwise. The search can move the defect by a bond or more, and to another place at each charge. Our plane-wave PAW DFT code relaxed each charge at fixed volume and spin, first in r²SCAN (500 eV) from distorted starts and from the neighbouring charges' structures, and then in HSE06 (450 eV) from the best of those, at the k-point (¼, ¼, ¼), with Γ too for the band edges. Spin–orbit coupling and zero-point motion are left out. Charged cells have Kumagai and Oba's correction, and vertical levels that of Gake et al., both in our own code, with the film's dielectric constants from perturbation theory in r²SCAN, at Γ in one to three of its cells.", "known_error": "In our tests, mostly on vacancies, H and main-group guests in oxides and nitrides, a site's thermodynamic level in HSE06 moved by 0.05 eV in VASP at the same structures (root mean square), by 0.2 in a cell four times as large, and by 0.2 with 60% more starts, which moved a mean of six sites by 0.1. Most hardly moved, and a few by 1 eV or more. Those starts moved HSE06's vertical levels by 0.4 eV, and formation energies in both HSE06 and r²SCAN by 0.2, apart from two sites in Si₃N₄. Where we compared them, HSE06's gaps of such cells lay from about 1.5 eV under measured ones (SiO₂ and AlN) to about 1 over (Nb₂O₅), so whether a level near an edge is in a real film's gap isn't settled.", "check_against_measurements": "In HSE06, eleven vertical levels in amorphous oxides were 0.9 eV from measured absorption, photoemission and detrapping energies (root mean square), which misses our bar of 0.6, though an absorption also has the attraction that these leave out. The error in a change was 1.2 eV, against 2.1 for predicting none. HSE06's thermodynamic levels in two silicate glasses failed against redox potentials in melts: under 80% of pairs were in order, and changes were worse than predicting none. A melt compensates each charge and these cells don't, and the errors follow the defect's charge, by about 1 eV for each unit.", "definitions": "A level is the Fermi level at which two relaxed charges are equal in energy, whatever barrier lies between them. A vertical level keeps the atoms of its first charge, and has no attraction between electron and hole. Each method's edges are its own highest filled and lowest empty levels of the same cell with nothing added. They can be tail states, and they and the film's own traps can lie on the miscoordinated atoms that a fast quench leaves. U is the level at which a charge gains an electron less that at which it loses one. It is given only at sites where every carrier is on or beside the defect, and the spin on the Li changes in both steps with no bond between anions made or broken, so its mean needn't be the difference of the mean levels. A carrier counts as spread if under about half of it lies in a sphere of 15 atoms' volume. So small a cell can't hold a shallow, hydrogen-like state. A state with no unpaired electron is spin-restricted. Each method has its own state of each charge, which is the lowest that it found, except that one with a spread carrier has to be 0.7 eV lower to count, and one with a carrier trapped elsewhere 0.5 eV. Charges that weren't tried can be lower, as the film itself can trap further carriers. A bond is any contact within 0.45 Å of the covalent radii's sum that no third atom bridges at over 80°. Formation energies have the Fermi level at the method's own valence edge, and exchange atoms with bcc Li. They leave out what the glass itself gained, where undoing the defect shows a gain. If the Li held all the change, its formal valence would be the charge. An atom's spin or share is that in its Voronoi cell.", "charges_tried": ["+1", "0"], "site": "2 of 6", "place_angstrom": [8.95, 2.04, 5.19], "the_host_cells_atoms_by_number_of_bonds_in_r2scan": {"Al": {"4": 19, "5": 10, "6": 1}, "Mg": {"4": 4, "5": 9, "6": 2}, "O": {"3": 37, "4": 21, "5": 2}}, "structure_before_relaxing_made_from_the_r2scan_host": {"lattice_angstrom": [[10.56, -0.087, -0.079], [-0.087, 10.398, -0.064], [-0.079, -0.064, 10.537]], "positions_angstrom": {"Al1": [5.94, 4.64, 3.95], "Al2": [5.95, 8.76, 10.22], "Al3": [5.32, 10.09, 2.38], "Al4": [1.57, 4.06, 5.1], "Al5": [8.89, 0.0, 6.68], "Al6": [9.71, 3.0, 6.85], "Al7": [7.87, 10.24, 4.1], "Al8": [3.29, 1.62, 6.0], "Al9": [7.21, 6.09, 9.44], "Al10": [3.18, 3.06, 10.16], "Al11": [3.85, 9.22, 8.39], "Al12": [7.29, 5.31, 6.71], "Al13": [7.19, 7.39, 4.43], "Al14": [5.62, 9.8, 5.71], "Al15": [7.66, 0.69, 9.35], "Al16": [1.58, 4.3, 8.34], "Al17": [3.23, 5.03, 2.87], "Al18": [1.91, 7.24, 1.39], "Al19": [8.94, 4.17, 0.92], "Al20": [9.5, 0.74, 1.58], "Al21": [7.02, 2.3, 2.41], "Al22": [2.99, 9.63, 4.07], "Al23": [2.11, 7.1, 7.51], "Al24": [0.29, 9.25, 0.01], "Al25": [0.28, 5.65, 2.69], "Al26": [8.62, 8.23, 8.34], "Al27": [1.85, 6.88, 4.58], "Al28": [1.07, 2.92, 1.7], "Al29": [1.96, 0.83, 8.61], "Al30": [5.17, 1.2, 8.77], "Mg31": [10.23, 6.02, 9.62], "Mg32": [6.69, 2.31, 6.57], "Mg33": [3.83, 2.1, 2.9], "Mg34": [4.25, 4.38, 7.03], "Mg35": [10.3, 2.08, 9.4], "Mg36": [4.41, 6.1, 9.24], "Mg37": [8.94, 4.28, 4.41], "Mg38": [4.57, 6.79, 5.51], "Mg39": [6.35, 3.65, 9.91], "Mg40": [0.56, 1.37, 4.51], "Mg41": [9.75, 6.82, 6.17], "Mg42": [5.39, 6.77, 1.65], "Mg43": [0.98, 9.42, 6.35], "Mg44": [2.75, 0.15, 0.73], "Mg45": [10.33, 8.89, 3.32], "O46": [0.87, 0.31, 9.89], "O47": [1.13, 6.06, 8.43], "O48": [6.85, 2.01, 8.51], "O49": [5.71, 8.7, 1.39], "O50": [0.41, 5.51, 4.59], "O51": [5.92, 5.77, 0.06], "O52": [4.77, 2.57, 9.85], "O53": [8.52, 5.19, 10.15], "O54": [1.61, 4.31, 2.65], "O55": [6.11, 6.34, 3.42], "O56": [0.61, 6.15, 0.96], "O57": [1.29, 9.89, 4.38], "O58": [5.68, 4.97, 5.69], "O59": [5.03, 10.1, 7.43], "O60": [9.62, 1.39, 7.53], "O61": [6.12, 9.73, 3.87], "O62": [10.45, 3.32, 0.46], "O63": [2.68, 2.33, 1.16], "O64": [8.12, 0.9, 2.69], "O65": [4.63, 2.36, 6.94], "O66": [4.52, 8.06, 9.48], "O67": [2.53, 2.45, 4.56], "O68": [10.39, 3.8, 8.21], "O69": [9.96, 8.0, 9.45], "O70": [9.0, 1.08, -0.07], "O71": [9.61, 8.75, 6.77], "O72": [0.25, 1.66, 2.55], "O73": [1.13, 7.42, 6.07], "O74": [-0.03, 3.13, 5.34], "O75": [9.53, 0.26, 4.97], "O76": [7.96, 9.85, 8.13], "O77": [8.36, 6.48, 7.75], "O78": [3.07, 4.66, 9.46], "O79": [8.13, 3.71, 6.42], "O80": [8.14, 6.05, 5.21], "O81": [3.52, 0.34, 9.36], "O82": [7.22, 0.48, 5.85], "O83": [3.3, 7.98, 4.54], "O84": [6.11, 8.03, 5.73], "O85": [5.53, 1.43, 2.25], "O86": [2.94, 5.44, 4.57], "O87": [2.28, 4.03, 6.73], "O88": [1.94, 0.85, 6.87], "O89": [2.26, 8.82, 7.86], "O90": [4.11, 0.25, 5.17], "O91": [1.86, 2.53, 9.07], "O92": [3.5, 10.23, 2.47], "O93": [10.05, 9.51, 1.48], "O94": [7.49, 3.19, 0.99], "O95": [1.05, 7.36, 3.04], "O96": [9.29, 4.79, 2.52], "O97": [6.24, 5.06, 8.22], "O98": [1.91, 8.72, 0.55], "O99": [3.41, 6.4, 1.8], "O100": [7.15, 3.38, 3.81], "O101": [6.13, 0.09, 10.0], "O102": [7.28, 7.84, 9.6], "O103": [3.73, 6.42, 7.29], "O104": [4.6, 3.99, 2.98], "O105": [8.44, 8.5, 3.86], "Li106": [8.95, 2.04, 5.19]}}, "gap_in_hse06_ev": 5.35, "gap_in_r2scan_ev": 4.29, "levels": [{"charges": "+1/0", "above_valence_edge_in_hse06_ev": 4.89, "below_conduction_edge_in_hse06_ev": 0.46, "above_valence_edge_in_r2scan_ev": 3.99, "notes_on_hse06": ["Here a carrier lies mainly on the film's atoms beyond the defect's first neighbours at charge 0, in a trap that the film has anyway or that the defect made."]}], "states_in_hse06": [{"charge": "+1", "unpaired_electrons": 0, "lowest_of_the_charges_tried_at_fermi_levels": "below 4.89 eV", "formation_energy_in_r2scan_ev": -3.2, "correction_included_in_hse06_ev": 0.28, "bonds_of_the_added_Li": "O at 1.92, O at 1.95, O at 2.04, O at 2.08, Mg at 2.54 Å", "unpaired_electrons_tried_in_either_method": [0], "starts": {"HSE06": 1, "r²SCAN": 7}, "largest_force_ev_per_angstrom": 0.042, "relaxed_positions_of_atoms_that_moved_over_0.15_angstrom": {"Mg37": [8.98, 4.53, 4.43], "Mg40": [0.75, 1.3, 4.64], "O72": [0.15, 1.73, 2.67], "O75": [9.49, 0.41, 4.93], "Li106": [9.2, 2.04, 3.95]}}, {"charge": "0", "unpaired_electrons": 1, "carriers": "some trapped elsewhere in the film", "lowest_of_the_charges_tried_at_fermi_levels": "above 4.89 eV", "formation_energy_in_r2scan_ev": 0.79, "bonds_of_the_added_Li": "O at 1.92, O at 1.96, O at 2.02, O at 2.03, O at 2.38 Å", "atoms_with_most_spin": [{"atom": "Al10", "spin": 0.4, "from_the_added_atom_angstrom": 6.4, "bonds": "O at 1.73, O at 1.82, O at 1.85, O at 2.04 Å"}, {"atom": "Al17", "spin": 0.16, "from_the_added_atom_angstrom": 5.6, "bonds": "O at 1.75, O at 1.76, O at 1.83, O at 1.84 Å"}], "unpaired_electrons_tried_in_either_method": [1], "starts": {"HSE06": 2, "r²SCAN": 11}, "largest_force_ev_per_angstrom": 0.013, "relaxed_positions_of_atoms_that_moved_over_0.15_angstrom": {"Al4": [1.56, 4.05, 4.94], "Al10": [3.2, 3.24, 10.31], "Al17": [3.22, 4.92, 2.7], "Al30": [5.15, 1.17, 8.92], "Mg36": [4.53, 6.1, 9.11], "Mg37": [8.95, 4.53, 4.41], "Mg40": [0.73, 1.3, 4.61], "O47": [1.3, 6.01, 8.56], "O52": [4.73, 2.48, 10.03], "O54": [1.53, 4.21, 2.76], "O63": [2.58, 2.09, 1.26], "O72": [0.08, 1.71, 2.68], "O75": [9.47, 0.41, 4.92], "O78": [3.38, 4.52, 9.03], "O87": [2.19, 4.01, 6.6], "Li106": [9.17, 2.03, 3.93]}}]}